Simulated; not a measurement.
{"formula": "SrTi2As2O", "space_group": "P4/mmm", "property": "orbital make-up of the electronic states", "method": {"name": "r²SCAN, with Löwdin's projections of the states", "program": "our DFT code", "known_error": "In our tests on 61 crystals, our DFT code and VASP agreed within 0.05 eV on a centre and 1 point on a share nine times in ten, but another choice of orbitals often changes a share by 10 to 60% of itself, and typically moves a centre by 0.1 eV, or by 0.3 for an early metal's d and 0.7 for a metal's p."}, "notes": ["Our DFT code projects the states on free atoms' orbitals, made orthogonal by Löwdin's method, and our own script averages over energy, so counts and shares are approximate.", "A shell's centre is the mean energy of the middle 80% of its filled states, over all its element's atoms, and its marks are the means around their 10% and 90% points. Its count includes its share of the bonds, so a formally empty shell has one too.", "What a shell has below the lowest energy that is counted, as in the 2s bands of N, O and F, is left out, so its count can be short.", "Energies are from the Fermi level, and states are counted down to −12 eV, or −17 for As 4s. A shell may have gaps between its marks, so its centre is a mean and needn't be a level. Weight in a distant band can pull a mark far out, and the centre too.", "Densities of states are of both spins, and are converged to about 5%, except beside narrow peaks and in dips. Those at the Fermi level are averaged over about 0.1 eV, so beside a steep edge they take in its tail.", "The rest of the states lies in shells that aren't named, such as most elements' outer s, or in no orbital, as between the atoms. Most metals' empty p shells aren't projected on, so their neighbours' counts and shares take in part of that weight.", "The empty d shell of Sr is projected on for the shares, and not for the counts.", "The d shell of Sr is wide enough to take in part of the neighbours' states, so its weight at the Fermi level can be too high."], "caution": "The crystal's structure or ground state is in some doubt; see the notes after the results.", "structure": {"cell": {"a": 4.015, "c": 7.127}, "sites": [["Sr", "1a", 0, 0, 0], ["Ti", "2e", 0, 0.5, 0.5], ["As", "2h", 0.5, 0.5, 0.2476], ["O", "1b", 0, 0, 0.5]], "relaxed_in": "r²SCAN", "starting_structure": "a calculated one, made by putting other elements into a structure from the Materials Project or the Crystallography Open Database and relaxing it with the learned potential PET-OMat"}, "values": {"filled_shells": {"Ti 3d": {"electrons_per_atom": 2.7, "centre_eV": -2.87, "lower_mark_eV": -7.6, "upper_mark_eV": -0.4}, "As 4s": {"electrons_per_atom": 1.7, "centre_eV": -11.09, "lower_mark_eV": -11.7, "upper_mark_eV": -8.4}, "As 4p": {"electrons_per_atom": 4.3, "centre_eV": -2.98, "lower_mark_eV": -4.5, "upper_mark_eV": -1.3}, "O 2p": {"electrons_per_atom": 4.9, "centre_eV": -6.63, "lower_mark_eV": -7.8, "upper_mark_eV": -5.1}}, "states_at_the_fermi_level_per_eV_per_atom": 0.24, "mean_states_per_eV_per_atom_in_ranges_from_the_fermi_level": {"−1.5 to 0 eV": 0.32, "−0.3 to 0 eV": 0.25, "0 to 0.3 eV": 0.41, "0 to 1.5 eV": 0.77}, "shares_at_the_fermi_level_percent": {"Ti 3d": 66, "As 4p": 23, "Sr 4d": 4, "O 2p": 2, "As 4s": 1, "the rest": 4}, "states_at_the_fermi_level_per_eV_per_atom_of_its_element": {"Sr 4d": 0.064, "Ti 3d": 0.48, "As 4s": 0.009, "As 4p": 0.17, "O 2p": 0.024}}, "ground_state": {"method": "r²SCAN", "program": "our DFT code", "energy_above_hull_meV_per_atom": 31, "magnetic_order": "antiferromagnetic"}, "notes_on_the_results": {"notes": ["Within 1.5 eV of the Fermi level the density of states, per eV and atom and averaged over about 0.1 eV, is highest (1.28) at +1.45 eV. Within 1.5 eV of the Fermi level it is lowest (0.19) at −0.10 eV.", "The remaining notes are on the crystal's structure and ground state.", "DFT often gives a metal weak moments that the real one lacks, so this one's may not be real.", "In its magnetic order, a distortion shifts atoms by up to 0.02 Å, which is averaged out in the structure that is given."]}, "run_times": {"this_property": ["Our DFT code, r²SCAN single point with density of states, 2 runs (24 atoms, 5×5×5 k-mesh, 10×10×10 k-mesh for the density of states, spin-polarised): 70 to 80 s each on 16 vCPUs (AMD EPYC).", "Of these, the runs added for the analysis of the shells (methods run: r²SCAN) used 21 vCPU-minutes.", "Of these, the runs added for the analysis of the Fermi level (methods run: r²SCAN) used 19 vCPU-minutes.", "A calculation may also rest on runs that weren't added for it."]}}